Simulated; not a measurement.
{"formula": "CaAu10Ga2", "space_group": "Fmmm", "property": "Bader charges", "method": {"name": "r²SCAN, with Bader's analysis of the density", "program": "our DFT code", "known_error": "In our tests on over 100 crystals, our DFT code's and VASP's mean charges of an element differed by 0.01 e in the median, and by about 0.3 e at most, in perchlorates, where our DFT code's match a calculation with all the electrons."}, "notes": ["Sites are numbered by element in the order of the structure's list, and are given only where an element's atoms differ by 0.05 e or more.", "A Bader charge is not an oxidation state: in a salt it's usually smaller, and in an alloy it also counts how the atoms share the space.", "Our own script averages the atoms' charges, and gives any maximum of the density on a bond between two like atoms of a non-metal or metalloid to those atoms.", "Electrons between the atoms, as in an electride, count as an atom's unless the density has a maximum there.", "The values leave out spin–orbit coupling."], "structure": {"cell": {"a": 5.589, "b": 12.38, "c": 14.193}, "sites": [["Ca", "4a", 0, 0, 0], ["Au", "8e", 0.25, 0.25, 0], ["Au", "16m", 0, 0.1137, 0.3771], ["Au", "16m", 0, 0.1572, 0.1645], ["Ga", "8d", 0.25, 0, 0.25]], "relaxed_in": "r²SCAN", "starting_structure": "a calculated one from the Alexandria database"}, "values": {"mean_charges_e": {"Ca": 1.52, "Au": -0.3, "Ga": 0.76}, "charges_of_unlike_sites_e": {"Au1": -0.18, "Au2": -0.32, "Au3": -0.35}, "mean_basin_volumes_Å3": {"Ca": 13.9, "Au": 20.8, "Ga": 11.7}}, "ground_state": {"method": "r²SCAN", "program": "our DFT code", "energy_above_hull_meV_per_atom": 42, "magnetic_order": "none"}, "run_times": {"this_property": ["Our DFT code, r²SCAN single point with Bader charges (13 atoms, 384 k-points): 10 s on 16 vCPUs (AMD EPYC)."]}}